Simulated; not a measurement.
{"formula": "InTe", "space_group": "Fm-3m", "property": "relaxed structure and ground state", "method": {"name": "r²SCAN+D4", "program": "dft", "in_general": "The crystal is relaxed with density functional theory in a plane-wave PAW code, using r²SCAN+D4, with spin. That is r²SCAN, a meta-GGA functional, with the D4 correction for dispersion forces. DFT starts from a learned potential's guess (PET-MAD or PET-OMat) where that lies near the starting structure, and from the starting structure too where the guess goes far. A few collinear magnetic orders are tried wherever a moment survives, and the relaxation keeps the starting symmetry unless such an order lowers it. All this is at 0 K, for perfectly ordered crystals, without zero-point energy, spin–orbit coupling or a Hubbard U. D4 adds an attraction between pairs of atoms, whose strength goes by their elements, their numbers of neighbours and their estimated charges, and a term for triples. For many elements the pairs' strength can change abruptly with the number of neighbours, which put steps of up to 40 meV per atom in the energies of their measured crystals as we scaled the cells. Such steps turned up with Be, Na, Mg, K, Ca, Cr, Mn, Fe, Co, Ni, Rb, Sr, Tc, Ru, Pd, In, Sn, Cs, Ba, Eu, Re, Os, Tl and Pb, though seldom with some of them. Smaller ones, of up to about 7 meV per atom, also turned up with some of the other elements, most often Mo and W."}, "notes": ["The dispersion term of r²SCAN+D4 can change abruptly with an atom's number of neighbours. As we scaled measured crystals' cells, this put steps of up to 8 meV per atom in the energies of some with In. We didn't check this crystal or its elements' references for such a step. One could make its cell and energy wrong."], "values": {"volume_Å3_per_atom": 29.8, "density_g_per_cm3": 6.75, "formation_energy_eV_per_atom": -0.393, "band_gap_eV": 0.0, "magnetic_order": "none"}, "structure": {"cell": {"a": 6.201}, "sites": [["In", "4a", 0, 0, 0], ["Te", "4b", 0.5, 0.5, 0.5]], "relaxed_in": "r²SCAN+D4", "starting_structure": "a measured one from the Crystallography Open Database", "before_relaxation": {"space_group": "Fm-3m", "cell": {"a": 6.16}, "sites": [["In", "4a", 0, 0, 0], ["Te", "4b", 0.5, 0.5, 0.5]]}}, "measured": ["Measured at an unlisted temperature: a = 6.160 Å (Science 147, 1569, 1965; COD 1539306). That crystal was made under high pressure. The relaxed volume is 2.0% larger."], "notes_on_the_results": {"notes": ["Relaxed InTe: space group Fm-3m, 2 atoms in the primitive cell, 29.80 Å³ per atom, 6.75 g/cm³", "Neighbours: In has 6 Te at 3.10 Å [InTe₆ octahedron]. Te has 6 In at 3.10 Å.", "Formation energy: −0.393 eV per atom, from fcc In (space group Fm-3m, not its usual form) and trigonal Te (space group P3_121).", "Magnetism: no moments survive from a start with parallel spins. The first, coarse run had moments, which died in the relaxation.", "Band gap (r²SCAN+D4): none, so it is a metal. The density of states at the Fermi level, averaged over about 0.1 eV, is 0.45 per eV per atom."]}, "run_times": {"this_calculation": ["r²SCAN+D4 single point, 3 runs (2 atoms): from 3 s (5×5×5 k-mesh, spin-polarised) to 4 s (1,024 k-points, spin-polarised, light settings) on 4 vCPUs, summing to 10 s.", "r²SCAN+D4 relaxation, 3 runs (2 atoms, 4 steps): from 7 s (15×15×15 k-mesh) to 10 s (12×12×12 k-mesh, spin-polarised) on 4 vCPUs (AMD EPYC), summing to 26 s.", "r²SCAN+D4 single point with band energies (2 atoms, 9×9×9 k-mesh, bands at 132 k-points): 4 s on 4 vCPUs (AMD EPYC).", "Together these used 2.7 vCPU-minutes."]}}